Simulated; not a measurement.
{"formula": "K2MgSnTe4", "space_group": "I-42m", "property": "spin–orbit splittings at the band edges", "method": {"name": "r²SCAN with spin–orbit coupling", "program": "dft", "known_error": "In our tests on 11 semiconductors with no atom heavier than tellurium, r²SCAN's split-off energies were typically 5% under the measured ones (in Carrier and Wei, arXiv:cond-mat/0403409), while its gaps are usually too narrow, and its spin splittings have had only one test against measurement (Sakano et al., arXiv:1205.3005)."}, "notes": ["The bands, and so the gap, were made self-consistent with spin–orbit coupling, with no atom moved.", "Coordinates of k are in the reciprocal axes of the conventional cell.", "The remaining notes are on the crystal's structure and ground state.", "The gap in r²SCAN+rVV10 is typically 20 to 30% too narrow, by our tests.", "With spin–orbit coupling a gap in r²SCAN+rVV10 is usually too narrow, so it needn't be nearer the real one than the gap without."], "values": {"r²SCAN_gap_without_the_coupling_eV": 1.24, "r²SCAN_gap_with_the_coupling_eV": 1.12, "valence_top_at": "near k = (0.17, 0.17, 0)", "conduction_bottom_at": "zone-boundary point k = (1, 0, 0)", "valence_spin_splitting_meV": 29, "valence_spin_splitting_coefficient_α_eV_Å": "under 0.05", "conduction_spin_splitting_meV": 0, "conduction_spin_splitting_coefficient_α_eV_Å": 0.08}, "structure": {"cell": {"a": 8.612, "c": 7.274}, "sites": [["K", "4c", 0, 0.5, 0], ["Mg", "2a", 0, 0, 0], ["Sn", "2b", 0, 0, 0.5], ["Te", "8i", 0.1754, 0.1754, 0.2571]], "relaxed_in": "r²SCAN+rVV10", "starting_structure": "a calculated one, made by putting other elements into a structure from the Materials Project or the Crystallography Open Database and relaxing it with the learned potential PET-OMat"}, "ground_state": {"method": "r²SCAN+rVV10", "program": "dft", "energy_above_hull_meV_per_atom": 0, "magnetic_order": "none"}, "notes_on_the_results": {"notes": ["Without the coupling, neither edge is a threefold level that lies clear of the other bands, so no split-off energy is given.", "Spins at the valence edge: the band's two branches lie 29 meV apart. The edge lies 0.172 Å⁻¹ from Γ, where time reversal makes them meet, and 16 meV higher than the band there. Near Γ they have no splitting that is linear in k, or one with a coefficient under 0.05 eV Å. The fit gives about 0.035, which is too small to be resolved here.", "Spins at the conduction edge: the band's two branches lie within 1 meV of each other. Near the zone-boundary point k = (1, 0, 0) they part by 2αk, with a linear coefficient α of 0.08 eV Å across [0 0 1] and next to nothing along it. The spins turn the opposite way to k as k goes round the point, in Dresselhaus's pattern. Their component along any one axis makes up at most 50% of their squared length, with each direction of k weighted by its splitting squared. Rashba's pattern makes up 0% of the spins' squared length, with the same weights."]}, "run_times": {"this_property": ["r²SCAN single point, 2 runs (8 atoms): 11 s (32 k-points) and 26 s (144 k-points) on 4 vCPUs (Intel Xeon).", "r²SCAN single point with band energies, 2 runs (8 atoms, 32 k-points): 12 s (bands at 12 k-points) and 17 s (bands at 37 k-points) on 4 vCPUs (Intel Xeon).", "r²SCAN+SOC single point with band energies (8 atoms, 32 k-points, with a search for the band edges over many further k-points): 43 s on 16 vCPUs (Intel Xeon).", "Together these used 16 vCPU-minutes."]}}